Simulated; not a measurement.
{"step": "CHCHCH(O)CHCCC* → CCHCH(O)CHCCC* + H*", "face": "Ru(10-11)", "about": "Part of a network of reactions for the thermal atomic layer deposition of Ru on itself. The slab was cut from the crystal at rev-vdW-DF2's lattice (a = 2.711, c = 4.276 Å), and is 6.5 Å thick, with its lowest 50% of atoms held. In rev-vdW-DF2 its surface energy is 10% above that of the lowest face that was tried, (0001). In rev-vdW-DF2's tests of this slab with Cl, CO and an adatom, a finer k-mesh than the energies' moved an energy of adsorption by up to 0.02 eV (1.0%), a wider cell (where the site was the same) by 0.008 eV (0.4%), and more held layers by 0.09 eV (4.8%), where the percentages are of those energies' mean size.", "method": "Plane-wave PAW DFT in our DFT code. rev-vdW-DF2 made the structures and vibrations, from starts that learned potentials proposed, and r²SCAN+rVV10, optB88-vdW and RPBE are single points on those structures. optB88-vdW is close kin to rev-vdW-DF2, so their agreement shows little, and RPBE has no dispersion, so it binds large fragments too weakly. A star marks what is adsorbed. Each fragment is alone in its cell on a clean face, where a film that grows is crowded and rough. Energies are electronic, with no zero-point energy unless they say so. The slab is Ru56, with its lowest 28 atoms held, in a cell of 0.93 nm² by 22.5 Å, with a dipole correction. Its k-mesh is 2×2 shifted for structures and 3×3 for energies, which are extrapolated from a Gaussian smearing of 0.2 eV. Each energy had a search for lower electronic states. rev-vdW-DF2's also tested for a magnet, and the other methods have spin only where it found one. Wavenumbers are with the slab held still, so by the reduced mass the stretch of a bond to one of its atoms is too low, by up to about half where that atom is much the lighter. Reactants and products are each at their lowest found, and apart, from runs that aren't among those timed here. Atoms count as bonded within 1.22 times the sum of their covalent radii plus 0.1 Å, and hollows of different stacking aren't told apart.", "search": "The learned potential PET-MAD began 18 scans and 40 guesses with the bonds half made, and refined the lowest, which it also tried at 24 other places. Another learned potential climbed from 32 copies of the lowest tops. DFT tried 3 of the lowest paths, and a lower one may exist. Moves between sites and conformers are taken to be faster than the step. One calculator jumped between all these structures, which is the likely cause of any warning on its trajectory's energy.", "known_errors": ["Against 15 barriers of small molecules on Ru, Rh, Ir and NiAl, derived from measurements (three are those of functionals that match molecular beams, one of them RPBE), the mean absolute error was 0.41 eV (46% of the mean size) in rev-vdW-DF2, 0.50 (55%) in r²SCAN+rVV10, 0.35 (39%) in optB88-vdW and 0.16 (18%) in RPBE. On average rev-vdW-DF2 put the 7 from the gas 0.56 eV (77%) too low, the 5 splittings on the surface 0.29 eV (31%) too low and the 3 recombinations 0.28 eV (22%) too high. In rev-vdW-DF2, 29 differences between them of over 0.2 eV (0.87 on average) were 58% off, and 86% had the right sign. So rev-vdW-DF2 missed our pass mark (0.2 eV and 25%, with differences under 50% off and 85% right in sign). RPBE met it. Trends between faces are barely tested. No measured case had a halogen, a precursor or a large ligand, or was on Mo or a silicide.", "A random 162 steps were searched again on PET-MAD alone, about three times as hard and from another seed. In rev-vdW-DF2 its top was over 0.1 eV lower (about 14% of a typical barrier) in 24, and that much higher in 11. Only 10 of the lower ones were converged saddles that lead to the products, and those were at most 0.5 eV lower.", "As a test of the program alone, VASP made r²SCAN+rVV10 single points on the same structures for 1099 steps of smaller fragments without spin. Its barriers differed from our DFT code's by a mean 0.004 eV (0.6% of their mean size), and by at most 0.03."], "outcome": "The top is a saddle that was converged on DFT's forces, with a negative curvature along its mode. DFT relaxations from its two sides gave the structures before and after it. Those could stop at 0.05 eV/Å, so either may be a shelf and no true minimum.", "top_above_the_reactants_eV": {"rev-vdW-DF2": 0.22, "r²SCAN+rVV10": 0.23, "optB88-vdW": 0.22, "RPBE": 0.2, "range": "0.03 eV, 14% of their mean size (0.01 eV without RPBE)"}, "reaction_energy_eV": {"rev-vdW-DF2": -0.73, "r²SCAN+rVV10": -0.84, "optB88-vdW": -0.66, "RPBE": -0.69, "range": "0.18 eV, 25% of their mean size (0.18 eV without RPBE)", "signs": "agree"}, "rates": {"about": "By transition-state theory, at kT/h over the highest in free energy of the top and the two sides, with no tunnelling, diffusion or count of equivalent paths. Where two fragments meet, a constant is per site, and is to be multiplied by both coverages. The adsorbate's atoms vibrate harmonically on a rigid slab, with imaginary modes and those under 50 cm⁻¹ raised to that, which understates the entropy of what is loosely bound.", "°C": [200, 300, 400], "forward": {"rev-vdW-DF2_zero_point_change_to_the_top_eV": -0.09, "rev-vdW-DF2_prefactor_over_the_top_at_300_°C_per_s": "9.2e+12", "log10_rate_constant_per_s": {"rev-vdW-DF2": [11.5, 11.8, 12.0], "r²SCAN+rVV10": [11.4, 11.7, 12.0], "optB88-vdW": [11.5, 11.8, 12.0], "RPBE": [11.7, 12.0, 12.2], "range": [0.3, 0.3, 0.2], "range_without_RPBE": [0.1, 0.1, 0.0]}}, "backward": {"rev-vdW-DF2_zero_point_change_to_the_top_eV": 0.0, "rev-vdW-DF2_prefactor_over_the_top_at_300_°C_per_s": "7.8e+12", "log10_rate_constant_per_s": {"rev-vdW-DF2": [2.7, 4.5, 5.8], "r²SCAN+rVV10": [1.5, 3.5, 4.9], "optB88-vdW": [3.4, 5.1, 6.3], "RPBE": [3.4, 5.1, 6.3], "range": [1.9, 1.6, 1.4], "range_without_RPBE": [1.9, 1.6, 1.4]}}}, "in_rev-vdW-DF2": {"apart": {"CHCHCH(O)CHCCC*": "C to 4 Ru; C to 2 Ru (×2); C to 1 Ru (×2); O to 2 Ru; C to 3 Ru; H to 1 Ru", "CCHCH(O)CHCCC*": "C to 4 Ru (×2); C to 2 Ru (×2); C to 1 Ru (×2); O to 2 Ru", "H*": "H to 3 Ru"}, "along_the_path": {"before": {"eV_against_the_top_on_the_structures_mesh": -0.22, "parting_C11–H12_Å": 1.17, "bonded": "C to 4 Ru; C to 2 Ru (×2); C to 1 Ru (×2); O to 2 Ru; C to 3 Ru; H to 1 Ru"}, "top": {"eV_against_the_top_on_the_structures_mesh": 0.0, "parting_C11–H12_Å": 1.6, "bonded": "C to 4 Ru; C to 2 Ru (×2); C to 1 Ru (×2); O to 2 Ru; C to 3 Ru; H to 1 Ru"}, "after": {"eV_against_the_top_on_the_structures_mesh": -0.43, "parting_C11–H12_Å": 2.68, "bonded": "C to 4 Ru; C to 2 Ru (×2); C to 1 Ru (×2); O to 2 Ru; C to 3 Ru; H to 2 Ru"}}, "at_the_top": {"bonds_to_the_slab_Å": {"C1–Ru(s)": [2.1, 2.15, 2.19, 2.37], "C2–Ru(s)": [2.08, 2.15], "C3–Ru(s)": [2.14, 2.25], "C4–Ru(s)": [2.17], "O8–Ru(s)": [2.08, 2.09], "C9–Ru(s)": [2.23], "C11–Ru(s)": [2.0, 2.09, 2.12], "H12–Ru(s)": [1.64]}, "own_bonds_Å": {"C1–C2": 1.39, "C2–C3": 1.43, "C3–C4": 1.45, "C4–C6": 1.52, "C6–O8": 1.47, "C6–C9": 1.53, "C9–C11": 1.43}, "bader_charge_e": -1.97, "bader_charges_e": {"C1": -0.38, "C2": -0.4, "C3": -0.17, "C4": -0.09, "C6": 0.45, "O8": -0.93, "C9": -0.1, "C11": -0.44}, "work_function_eV": {"clean": 5.2, "with_it": 4.62}, "d_band_centre_of_the_bonded_atoms_when_clean_eV": -1.38, "largest_move_of_a_slab_atom_Å": 0.39, "wavenumbers_cm-1": "671i 197 233 303 336 347 355 378 382 392 416 440 445 496 507 524 571 630 681 762 830 856 875 914 1012 1121 1197 1222 1236 1286 1340 1421 1907 2849 2994 3017", "structure_Å": "C1 0.00 0.00 1.02; C2 0.12 1.33 1.39; C3 0.12 2.75 1.36; C4 0.99 3.77 1.90; H5 1.84 3.47 2.53; C6 0.39 5.12 2.25; H7 0.15 5.15 3.33; O8 -0.91 5.26 1.59; C9 1.25 6.35 1.92; H10 0.91 7.24 2.45; C11 2.56 6.38 1.35; H12 3.09 7.76 1.93; Ru(s) 1.34 1.14 -0.29; Ru(s) 1.30 -1.55 -0.22; Ru(s) -1.50 1.15 -0.01; Ru(s) 3.59 7.95 0.38; Ru(s) 1.28 3.82 -0.25; Ru(s) -1.34 3.79 0.18; Ru(s) -1.36 6.62 0.07; Ru(s) 1.28 6.60 -0.29; Ru(s) 3.54 5.19 0.08"}}, "run_times": ["a search for a fragment's poses with the learned potential PET-MAD (68 atoms): 1,013 s on 16 vCPUs (Intel Xeon).", "a search for a step's saddles with the learned potential PET-MAD (68 atoms): 507 s on 16 vCPUs (AMD EPYC).", "rev-vdW-DF2 search for a saddle and its ends in our DFT code, with the learned potential PET-MAD choosing the steps, 2 runs (68 atoms): 395 to 435 s each on 16 vCPUs (AMD EPYC, Intel Xeon).", "rev-vdW-DF2 relaxation of a slab in our DFT code (56 atoms): 27 s on 16 vCPUs (AMD EPYC).", "rev-vdW-DF2 single point on a slab in our DFT code, with a search for lower electronic states, 3 runs (56 to 68 atoms): 19 to 218 s each on 16 vCPUs (AMD EPYC).", "r²SCAN+rVV10 single point on a slab in our DFT code, with a search for lower electronic states, 2 runs (56 to 68 atoms): 125 to 134 s each on 16 vCPUs (AMD EPYC).", "optB88-vdW single point on a slab in our DFT code, with a search for lower electronic states, 2 runs (56 to 68 atoms): 45 to 72 s each on 16 vCPUs (AMD EPYC, Intel Xeon).", "RPBE single point on a slab in our DFT code, with a search for lower electronic states, 2 runs (56 to 68 atoms): 58 to 65 s each on 16 vCPUs (Intel Xeon).", "searches for saddles and their ends with a learned potential, and not DFT (68 atoms): 19 s on one shared H100.", "rev-vdW-DF2 force constants of an adsorbate by finite differences in our DFT code, 2 runs (68 atoms): 540 to 574 s each on 16 vCPUs (Intel Xeon)."]}